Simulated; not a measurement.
{"formula": "SrPtZnSi2", "space_group": "I-4m2", "property": "relaxed structure and formation energy", "method": {"name": "r²SCAN", "program": "our DFT code", "known_error": "On alloys and other crystals with few anions or none in our tests, it missed measured formation enthalpies by 0.05 eV per atom and volumes by 1.5% on average. Its competing phases and elements may have used any of our builds. Put on one zero, their energies agreed within 0.13 meV per atom in nine of ten, but about one magnetic run in fifty ended in another state."}, "notes": ["A learned potential took the relaxation's first steps, and DFT finished it. No distortion of lower symmetry was looked for, except any that an order of spins or orbitals brings, so the crystal may be unstable against one.", "The values with spin–orbit coupling rest on a further run, with no atom moved. All the others leave it out. In our tests on six compounds, our DFT code and VASP differed by 0.01 eV per atom on average in the coupling's effect on the formation energy.", "The hull is built from a list of measured and predicted phases of these elements, in the same method. Most of those were relaxed by a learned potential and then loosely by DFT, which in a few left the potential's cell as it was.", "In our tests the cohesive energies of 22 transition metals missed by 0.4 eV per atom on average, and a compound carries its elements' errors in proportion.", "The states at the Fermi level are averaged over about 0.1 eV.", "The formation energy is relative to fcc Sr (ferromagnetic in r²SCAN, unlike the real metal; the moments lower that metal by about 8 meV per Sr atom), fcc Pt, hcp Zn and diamond Si.", "Our list of phases has no other structure of this formula, so none was compared."], "values": {"formation_energy_eV_per_atom": -0.661, "energy_above_hull_meV_per_atom": 35, "cohesive_energy_eV_per_atom": 4.32, "band_gap_eV": 0.0, "states_at_fermi_level_per_eV_per_atom": 0.3, "unenhanced_sommerfeld_coefficient_mJ_per_K2_per_mol_of_atoms": 0.7, "density_g_per_cm3": 7.33, "volume_Å3_per_atom": 18.32, "magnetic_order": "none", "formation_energy_with_spin_orbit_eV_per_atom": -0.651, "band_gap_with_spin_orbit_eV": 0.0, "states_at_fermi_level_with_spin_orbit_per_eV_per_atom": 0.3, "dimensions_of_bonding": 3, "is_polar": false, "nearest_neighbours_Å": {"Si–Si": 2.45, "Pt–Si": 2.5, "Zn–Si": 2.5, "Sr–Si": 3.23}, "neighbours": {"Sr": "8 Si at 3.23 Å, 4 Pt at 3.33 Å and 4 Zn at 3.33 Å", "Pt": "4 Si at 2.50 Å, 4 Zn at 2.98 Å and 4 Sr at 3.33 Å", "Zn": "4 Si at 2.50 Å, 4 Pt at 2.98 Å and 4 Sr at 3.33 Å", "Si": "1 Si at 2.45 Å, 2 Pt at 2.50 Å, 2 Zn at 2.50 Å and 4 Sr at 3.23 Å"}, "lowest_mixture_of_other_formulas": [{"formula": "SrPtSi3", "space_group": "I4mm", "share_of_atoms": 0.422, "formation_energy_eV_per_atom": -0.69, "structure_is_by_analogy": true}, {"formula": "Sr4Zn51", "space_group": "R-3", "share_of_atoms": 0.216, "formation_energy_eV_per_atom": -0.219, "structure_is_from": "the Materials Project"}, {"formula": "SrPtSi", "space_group": "P2_13", "share_of_atoms": 0.206, "formation_energy_eV_per_atom": -1.095, "structure_is_from": "the Materials Project"}, {"formula": "Sr2Pt3Si5", "space_group": "Ibam", "share_of_atoms": 0.157, "formation_energy_eV_per_atom": -0.847, "structure_is_from": "Alexandria"}], "energy_above_that_mixture_meV_per_atom": 35}, "structure": {"cell": {"a": 4.221, "c": 10.284}, "sites": [["Sr", "2a", 0, 0, 0], ["Pt", "2c", 0, 0.5, 0.25], ["Zn", "2d", 0, 0.5, 0.75], ["Si", "4e", 0, 0, 0.3808]], "relaxed_in": "r²SCAN", "before_relaxation": {"source": "a calculated one from the Alexandria database", "space_group": "I-4m2", "cell": {"a": 4.233, "c": 10.399}, "sites": [["Sr", "2a", 0, 0, 0], ["Pt", "2c", 0, 0.5, 0.25], ["Zn", "2d", 0, 0.5, 0.75], ["Si", "4e", 0, 0, 0.3824]]}}, "notes_on_the_results": {"notes": ["No lower state came from starting with parallel or opposed spins."]}, "run_times": {"relaxation_and_ground_state": ["The learned potential PET-MAD, first guess at the structure, which DFT may not use (5 atoms): 10 s on 4 vCPUs (Intel Xeon).", "Our DFT code, r²SCAN single point, 11 runs: from 7 s (5 atoms, 400 k-points, light settings) to 21 s (10 atoms, 216 k-points, spin-polarised, light settings) on 4 vCPUs (AMD EPYC), summing to 1.9 min.", "Our DFT code, r²SCAN single point (10 atoms, 256 k-points, spin-polarised, light settings): 10 s on 16 vCPUs (AMD EPYC).", "Our DFT code, r²SCAN relaxation (5 atoms, 400 k-points, 5 steps): 13 s on 4 vCPUs (AMD EPYC).", "Our DFT code, r²SCAN single point with band energies (5 atoms, 512 k-points, bands at 210 k-points): 18 s on 4 vCPUs (AMD EPYC).", "Our DFT code, r²SCAN single point with density of states (5 atoms, 243 k-points, 1,944-point k-mesh for the density of states): 20 s on 4 vCPUs (AMD EPYC).", "Our DFT code, r²SCAN+SOC single point with density of states (5 atoms, 243 k-points, 1,944-point k-mesh for the density of states): 25 s on 16 vCPUs (AMD EPYC).", "Together these used 21 vCPU-minutes."]}}